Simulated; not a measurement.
{"material": "amorphous Hf₂Tb₂O₇ on monolayer MoS₂", "family": "amorphous insulators on monolayer channels", "design": {"channel": "MoS2", "host": "Hf", "guest": "Tb", "share": 0.5, "nitrogen": 0}, "what": "one cell of amorphous Hf₂Tb₂O₇", "formula": "Hf18Tb18O63", "method": "Quenched from the melt with the learned potential PET-MAD, which also gave the vibrations, and relaxed with its cell in r²SCAN (our DFT code). The gap with vibrations is from one snapshot, so its difference from the gap at rest is noisy. A gap is at Γ. It passes over one filled level for every 20 anions, and up to as many empty ones that are spread over fewer than ten atoms. The optical permittivity is from r²SCAN in VASP.", "check_against_measurements": {"summary": "This method failed its check, against 20 barriers for holes by photoemission on MoS₂ and WS₂ of one or more layers. A change of insulator was 1.31 eV off (root mean square), where 0.5 was allowed and predicting no change gives 1.28. The values were 1.0 eV off, and the worst, one each of TiO₂ and ZnO, 2.5 eV. Three changes of channel on silica were 0.95 eV off, against 0.57. Six conduction edges by internal photoemission were from 0.4 eV too low to 1.4 eV too high. These figures are from before hydrogen was tethered to the anions in the melt. The channel's gap, which the barrier for electrons subtracts, is unchecked, as are the density, the permittivity and the bonds.", "properties": {}}, "known_limit": "Where our DFT code holds a lanthanide's 4f shell in the core, it uses pslibrary's PAW files with an added f projector. That projector was set by agreement with VASP, so a repeat in VASP isn't wholly independent.", "caveats": ["The learned potential treated Tb as Y. DFT has Tb with its 4f shell in the core, so the edges leave out any 4f levels.", "By our own rule, a cell is partly crystallised if its cations' strongest Bragg peak is over half a perfect crystal's. Glassy ones have 0.15 to 0.4 of it, and some lie between.", "The hybrid's gaps of these glasses can miss those of real films by about 2 eV either way. Silica's is 9.9 eV against a measured 8.9 (Afanas'ev and Stesmans, 2000)."], "quench_ps": 13.8, "partly_crystallised": false, "density_g_cm3": 8.323, "optical_permittivity_zz": 3.884, "gap_ev": {"r2scan": 4.532, "hse06": 5.553, "dielectric_dependent_pbe0": 6.364, "dielectric_dependent_pbe0_with_vibrations": 6.089}, "cations": {"Hf": {"anions_around": 6.0, "median_bond_angstrom": 2.088}, "Tb": {"anions_around": 6.667, "median_bond_angstrom": 2.338}}, "largest_force_left_ev_angstrom": 0.025, "structure_from_learned_potential": {"lattice_angstrom": [[11.209, 0.0, 0.0], [0.0, 11.209, 0.0], [0.0, 0.0, 11.209]], "sites_fractional": [["O", 0.4113, 0.2804, 0.1239], ["Tb", 0.0803, 0.9467, 0.3276], ["O", 0.7779, 0.4645, 0.5259], ["O", 0.4782, 0.1568, 0.3949], ["Tb", 0.4629, 0.5299, 0.6682], ["Tb", 0.0964, 0.2572, 0.3363], ["O", 0.4155, 0.9333, 0.681], ["Tb", 0.6917, 0.3068, 0.6357], ["O", 0.9118, 0.5178, 0.73], ["O", 0.956, 0.9237, 0.4954], ["Hf", 0.3603, 0.1316, 0.2541], ["O", 0.5203, 0.5027, 0.2097], ["O", 0.0167, 0.8011, 0.8105], ["O", 0.331, 0.0331, 0.8701], ["O", 0.4403, 0.0131, 0.161], ["Hf", 0.0698, 0.6976, 0.1779], ["Hf", 0.5951, 0.3301, 0.157], ["Hf", 0.2517, 0.6172, 0.4752], ["O", 0.5903, 0.13, 0.6391], ["Hf", 0.5976, 0.0472, 0.4761], ["O", 0.2764, 0.4616, 0.5959], ["O", 0.709, 0.9997, 0.3458], ["Tb", 0.3148, 0.4627, 0.2294], ["Hf", 0.2918, 0.9641, 0.5404], ["O", 0.8543, 0.0454, 0.7264], ["O", 0.0106, 0.23, 0.7468], ["O", 0.376, 0.5092, 0.8343], ["O", 0.197, 0.8134, 0.4787], ["O", 0.6605, 0.1627, 0.1558], ["Tb", 0.5218, 0.6198, 0.0552], ["Tb", 0.0119, 0.901, 0.9759], ["O", 0.7614, 0.3688, 0.0943], ["Hf", 0.4034, 0.8638, 0.8589], ["O", 0.9245, 0.3549, 0.3034], ["O", 0.7109, 0.5948, 0.0239], ["O", 0.0779, 0.5753, 0.5185], ["O", 0.3747, 0.6915, 0.5849], ["O", 0.6465, 0.7979, 0.1308], ["O", 0.6566, 0.4849, 0.7572], ["Tb", 0.0453, 0.7992, 0.6148], ["Tb", 0.9077, 0.5471, 0.403], ["Hf", 0.7352, 0.4386, 0.9193], ["Hf", 0.9669, 0.6334, 0.8702], ["O", 0.6088, 0.6426, 0.5627], ["O", 0.185, 0.1261, 0.1842], ["O", 0.0727, 0.0793, 0.926], ["Tb", 0.7989, 0.8335, 0.4214], ["O", 0.3335, 0.5164, 0.0457], ["Hf", 0.7682, 0.6016, 0.6585], ["Tb", 0.735, 0.9014, 0.7936], ["O", 0.4698, 0.2721, 0.8156], ["O", 0.6587, 0.3429, 0.321], ["O", 0.7659, 0.2769, 0.8358], ["O", 0.1374, 0.9907, 0.6368], ["O", 0.3329, 0.1419, 0.635], ["O", 0.9367, 0.5681, 0.1996], ["O", 0.1132, 0.6511, 0.011], ["Tb", 0.7917, 0.1918, 0.3106], ["Hf", 0.4706, 0.1055, 0.768], ["O", 0.2666, 0.7724, 0.8002], ["O", 0.1242, 0.5625, 0.8018], ["O", 0.5686, 0.9907, 0.8842], ["Hf", 0.5197, 0.7997, 0.5995], ["O", 0.9405, 0.782, 0.2879], ["O", 0.5292, 0.3845, 0.5558], ["O", 0.1196, 0.3649, 0.148], ["O", 0.1874, 0.6165, 0.29], ["Hf", 0.8934, 0.1527, 0.8673], ["Tb", 0.36, 0.296, 0.5126], ["O", 0.9133, 0.7434, 0.0368], ["O", 0.5457, 0.7715, 0.7763], ["O", 0.3909, 0.7468, 0.9935], ["O", 0.8013, 0.7127, 0.7978], ["O", 0.8317, 0.994, 0.9533], ["Tb", 0.0817, 0.4282, 0.6603], ["O", 0.954, 0.2379, 0.0352], ["Hf", 0.9373, 0.4022, 0.1239], ["O", 0.2886, 0.2996, 0.3346], ["Tb", 0.9546, 0.1124, 0.5673], ["O", 0.093, 0.273, 0.5274], ["O", 0.5633, 0.4177, 0.988], ["O", 0.9111, 0.4835, 0.9621], ["O", 0.1098, 0.8695, 0.1491], ["O", 0.4657, 0.9189, 0.4654], ["Tb", 0.1841, 0.1278, 0.769], ["Hf", 0.3904, 0.3646, 0.9458], ["Tb", 0.6127, 0.9891, 0.0917], ["Hf", 0.1312, 0.2127, 0.0426], ["O", 0.873, 0.6995, 0.5453], ["Hf", 0.786, 0.692, 0.1506], ["O", 0.9743, 0.1081, 0.3464], ["O", 0.248, 0.051, 0.3915], ["O", 0.6764, 0.8962, 0.5804], ["O", 0.7748, 0.1803, 0.5045], ["O", 0.3886, 0.5305, 0.3998], ["Hf", 0.2577, 0.6298, 0.9061], ["O", 0.7404, 0.6438, 0.3263], ["Tb", 0.5972, 0.5109, 0.3972], ["O", 0.2322, 0.2785, 0.9119]]}, "structure_after_r2scan": {"lattice_angstrom": [[11.286, -0.036, -0.357], [-0.036, 11.134, -0.038], [-0.357, -0.038, 11.255]], "sites_fractional": [["O", 0.4054, 0.2828, 0.1206], ["Tb", 0.0709, 0.936, 0.3388], ["O", 0.7767, 0.4598, 0.5264], ["O", 0.477, 0.1598, 0.3975], ["Tb", 0.47, 0.5361, 0.674], ["Tb", 0.0982, 0.2488, 0.3394], ["O", 0.4223, 0.935, 0.6779], ["Tb", 0.6976, 0.3053, 0.6374], ["O", 0.9196, 0.5187, 0.727], ["O", 0.9502, 0.9158, 0.4978], ["Hf", 0.3532, 0.1317, 0.2577], ["O", 0.5166, 0.5013, 0.2123], ["O", 0.0215, 0.7985, 0.8137], ["O", 0.3357, 0.0332, 0.8609], ["O", 0.4255, 0.0086, 0.168], ["Hf", 0.0682, 0.6961, 0.1753], ["Hf", 0.591, 0.3309, 0.1562], ["Hf", 0.2522, 0.6144, 0.4745], ["O", 0.59, 0.1311, 0.6426], ["Hf", 0.601, 0.0501, 0.476], ["O", 0.2803, 0.4658, 0.5986], ["O", 0.6943, 0.9956, 0.3375], ["Tb", 0.3117, 0.4632, 0.2273], ["Hf", 0.2927, 0.9687, 0.5401], ["O", 0.8491, 0.0456, 0.7207], ["O", 0.0042, 0.2316, 0.738], ["O", 0.3819, 0.5209, 0.8375], ["O", 0.193, 0.815, 0.4776], ["O", 0.65, 0.1618, 0.1526], ["Tb", 0.5247, 0.6232, 0.0616], ["Tb", 0.0244, 0.9035, 0.9781], ["O", 0.7601, 0.3621, 0.0978], ["Hf", 0.4077, 0.8632, 0.8492], ["O", 0.9274, 0.3498, 0.3041], ["O", 0.7106, 0.5938, 0.0254], ["O", 0.0797, 0.5773, 0.5209], ["O", 0.3788, 0.6944, 0.5795], ["O", 0.6467, 0.7923, 0.137], ["O", 0.6634, 0.4865, 0.7574], ["Tb", 0.0523, 0.7933, 0.6195], ["Tb", 0.9048, 0.5399, 0.4048], ["Hf", 0.7294, 0.4357, 0.9244], ["Hf", 0.9691, 0.6314, 0.8733], ["O", 0.6119, 0.6458, 0.5598], ["O", 0.1804, 0.1303, 0.1783], ["O", 0.0793, 0.0853, 0.9189], ["Tb", 0.7898, 0.8271, 0.4187], ["O", 0.3328, 0.5214, 0.0438], ["Hf", 0.7737, 0.601, 0.657], ["Tb", 0.7373, 0.9017, 0.7984], ["O", 0.4564, 0.2753, 0.8135], ["O", 0.6611, 0.3412, 0.3206], ["O", 0.7649, 0.2752, 0.8378], ["O", 0.1385, 0.9913, 0.6326], ["O", 0.3345, 0.1393, 0.6323], ["O", 0.9367, 0.5665, 0.2027], ["O", 0.1217, 0.6627, 0.0131], ["Tb", 0.7876, 0.1875, 0.3071], ["Hf", 0.4754, 0.1075, 0.7681], ["O", 0.2673, 0.7706, 0.788], ["O", 0.126, 0.5581, 0.811], ["O", 0.571, 0.9895, 0.8886], ["Hf", 0.5225, 0.8028, 0.5948], ["O", 0.9298, 0.786, 0.2794], ["O", 0.5322, 0.3864, 0.5605], ["O", 0.1188, 0.3715, 0.1497], ["O", 0.1862, 0.6147, 0.2914], ["Hf", 0.898, 0.1528, 0.8606], ["Tb", 0.3599, 0.2985, 0.5159], ["O", 0.9179, 0.7412, 0.0367], ["O", 0.5473, 0.7682, 0.7725], ["O", 0.3975, 0.7561, 0.9903], ["O", 0.8051, 0.7112, 0.7985], ["O", 0.8495, 0.9934, 0.9466], ["Tb", 0.0874, 0.429, 0.6624], ["O", 0.9562, 0.2398, 0.0297], ["Hf", 0.9354, 0.3993, 0.1266], ["O", 0.2886, 0.2996, 0.3331], ["Tb", 0.9524, 0.1064, 0.5672], ["O", 0.1086, 0.2671, 0.5325], ["O", 0.5606, 0.4182, 0.9894], ["O", 0.9057, 0.4843, 0.9647], ["O", 0.1106, 0.8679, 0.1617], ["O", 0.4601, 0.9232, 0.4655], ["Tb", 0.188, 0.1357, 0.7634], ["Hf", 0.3855, 0.3709, 0.9426], ["Tb", 0.5934, 0.9824, 0.1068], ["Hf", 0.1321, 0.2231, 0.0385], ["O", 0.8737, 0.695, 0.5457], ["Hf", 0.7932, 0.6948, 0.1522], ["O", 0.9694, 0.1031, 0.3522], ["O", 0.2427, 0.056, 0.3904], ["O", 0.6778, 0.8977, 0.5762], ["O", 0.765, 0.1709, 0.5001], ["O", 0.3875, 0.5264, 0.4038], ["Hf", 0.2604, 0.6363, 0.9072], ["O", 0.7425, 0.6372, 0.323], ["Tb", 0.5956, 0.5075, 0.4013], ["O", 0.2248, 0.2904, 0.9063]]}, "run_times": ["r²SCAN and HSE06 on the channel in our DFT code, 2 runs (3 to 12 atoms): 8 to 30 s each on 16 vCPUs (AMD EPYC, Intel Xeon).", "melt, quench and vibrations of the glass with PET-MAD, 6 runs (99 atoms): 1,661 to 1,949 s each on 4 vCPUs (AMD EPYC).", "r²SCAN relaxation of the glass in our DFT code, 6 runs (99 atoms): 117 to 983 s each on 16 vCPUs (AMD EPYC, Intel Xeon).", "levels of the glass in our DFT code, once with HSE06 and twice with dielectric-dependent PBE0, 6 runs (99 atoms): 325 to 671 s each on 16 vCPUs (AMD EPYC, Intel Xeon).", "melt and quench of the film with PET-MAD, 16 runs (122 atoms): 697 to 2,411 s each on 4 vCPUs (AMD EPYC, Intel Xeon).", "relaxation of the sheet on the film with PET-MAD and D3, 16 runs (158 atoms): 283 to 1,664 s each on 4 vCPUs (AMD EPYC, Intel Xeon).", "r²SCAN+rVV10 relaxation of the stack in our DFT code, 16 runs (158 atoms): 76 to 209 s each on 16 vCPUs (AMD EPYC)."]}